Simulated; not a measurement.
{"subject": "Diffusion of one Bi adatom at an A step (with a square microfacet) of Au(111)", "series": ["Adatoms at an A step (with a square microfacet) of Au(111), in which the adatom changes", "Bi adatoms at an A step (with a square microfacet) of metals' close-packed faces, in which the substrate's metal changes"], "substrate": "The cell has Au₈₀ and one adatom, in 11.60 × 11.96 Å at 90°, and is 24.9 Å high. It was cut from the fcc crystal (a = 4.101 Å in r²SCAN+rVV10), with close-packed rows along x, and its lowest 40 atoms are held. The slab is the vicinal (3 2 2) face, whose straight steps have no kinks and lie only four or five rows apart. The clean slab was relaxed in each semilocal method, also from one random shake, which found nothing lower by over 0.02 eV. No other reconstruction was tried, whatever the real face does.", "method": {"r²SCAN+rVV10": "Plane-wave PAW in the DFT code, with a cutoff of 450 eV (the middle of a smooth one), 3 × 3 k-points centred on Γ, Gaussian smearing of 0.15 eV extrapolated to zero, and a dipole correction. Spin is collinear, with a free moment. Each site and saddle is converged to 0.03 eV/Å on DFT's own forces, and each saddle's DFT curvature along its path is negative or nearly zero, unless a doubt says otherwise. Forces had an SCF tolerance of 1e-6 eV an atom, which is looser than the default. Each energy had the default, and the program's search for lower electronic states.", "PBEsol": "Converged in the same way at its own lattice constant (-0.4%), with a cutoff of 420 eV. Its points began at r²SCAN+rVV10's, and it had no search of its own for other sites or paths.", "RPBE": "Converged in the same way at its own lattice constant (+2.4%), with a cutoff of 420 eV. r²SCAN+rVV10's points didn't give its barriers, so it had a search of its own, from those paths.", "search": "The learned potential PET-MAD-S v1.6.0, corrected to this case's 37 r²SCAN+rVV10 points, proposed the structures. From 18 unlike places it found 6 sites and traced 6 paths between sites, and 3 exchanges with one surface atom, of which DFT followed the lowest if it came within about 0.6 eV of the hops. Every energy here is DFT's, but which sites a saddle joins, and the stability of each point in other directions, rest on that corrected potential.", "left_out": "The energies have no zero-point or thermal part, and no spin–orbit coupling. The cell is neutral, and the surface has no defects but those named."}, "known_errors": ["Against 5 measured barriers along steps, r²SCAN+rVV10's median error is 35% (0.27 eV), and against 10 measured Ehrlich–Schwoebel barriers it is 0.15 eV (120% of their mean size), with 0.68 eV the worst. PBEsol's are 39% and 136%, and RPBE's 30% and 98%. Always guessing the median measured value would err by 18% and 0.05 eV (44%), so both miss our marks. It was noticed afterwards that one measured descent probably counts from a trap at the step's brink. Counted so, r²SCAN+rVV10's median error falls to 0.10 eV (85%), which still misses. Real steps have kinks, at which descent can be easier. On flat faces, mostly of metals, r²SCAN+rVV10's barriers have a median error of 26% against 87 measurements, which misses our mark of 20%.", "Against 26 measured adsorption energies of metal atoms, nearly all on metals, r²SCAN+rVV10's median error is 26% (0.53 eV; always guessing the measured median gives 15%), and it binds too strongly in 21. That misses our mark of 10%.", "A harder search from other starts, begun on another potential, was made for 7 random cases of this sort (1 slower one had not ended, and may do worse). It changed none of 27 barriers by over 0.03 eV, and 1 more had a value in only one of the searches. Rearranged structures are only met by chance, and it met one over 0.1 eV below the usual search's lowest in none of those cases.", "In 4 random cases at steps, one more layer with a finer k-mesh and more vacuum changed barriers by a mean of 0.02 eV (4% of their mean size) and at most 0.05 eV, and adsorption energies by a mean of 0.01 eV (1% or less of their mean size) and at most 0.01 eV. It changed one case's Ehrlich–Schwoebel barriers by more, from +0.09 to -0.06 eV by a hop, and from -0.07 to -0.16 by exchange. Wider terraces weren't tried. "], "meanings": "An adsorption energy is from the clean slab and the free atom, and is negative where the atom binds. The terrace's hop runs along the step, between the first and second rows behind the edge's own. A barrier for descending counts from the lowest site at the brink, or from the terrace's if the brink has none. An Ehrlich–Schwoebel barrier is the descent's saddle less that of the terrace's hop. In an exchange the adatom takes the place of an atom of the edge, and pushes it out to the step's foot. Exchange on the terrace and along the foot isn't covered, though on some (100) faces it is the terrace's easier move.", "energies_eV": {"barrier for hopping on the terrace": {"r²SCAN+rVV10": 0.147, "RPBE": 0.119}, "barrier for hopping along the step's foot": {"r²SCAN+rVV10": 0.525, "PBEsol": 0.55, "RPBE": 0.481}, "barrier for descending by a hop": {"r²SCAN+rVV10": 0.469, "PBEsol": 0.481, "RPBE": 0.421}, "barrier for descending by exchange": {"r²SCAN+rVV10": 0.067, "PBEsol": 0.091, "RPBE": 0.052}, "adsorption energy at the step's foot": {"r²SCAN+rVV10": -3.648, "PBEsol": -4.015, "RPBE": -2.88}}, "agreement_between_methods": ["The barrier for hopping along the step's foot spans 0.069 eV among these 3 methods, or 13% of their mean size.", "The adsorption energy at the step's foot spans 1.135 eV among these 3 methods, or 32% of their mean size.", "Of descent by a hop and descent by exchange, descent by exchange is lower in r²SCAN+rVV10, PBEsol and RPBE.", "They agree on the sign of each energy that more than one of them gives."], "rates_per_second": {"about": "At 25, 100, 250 and 400 °C, for crossing one copy of that saddle from the site that its barrier counts from, by transition-state theory with no tunnelling or recrossing. Every method takes r²SCAN+rVV10's prefactors, which treat the adatom alone, on a held slab, as a quantum harmonic oscillator. The prefactors haven't been checked against measurements, and an error of 0.1 eV in a barrier changes a rate 49-fold at 25 °C and 5.6-fold at 400 °C.", "hopping on the terrace": {"prefactor": "1.7e12, 1.7e12, 1.7e12, 1.7e12 (from vibrations of 1.8, 2.0 and 3.5 THz at the site, and 2.2 and 3.5 THz across the saddle)", "note": "The barrier is under 3 kT from 250 °C in RPBE, and from 400 °C in r²SCAN+rVV10 and PBEsol. The motion is then no longer by separate hops, and the rate is only a scale.", "r²SCAN+rVV10": "5.5e9, 1.7e10, 6.4e10, 1.3e11", "PBEsol": "6.9e9, 2.1e10, 7.3e10, 1.5e11", "RPBE": "1.6e10, 4.1e10, 1.2e11, 2.2e11", "fastest_over_slowest": "3, 2.4, 1.9, 1.6"}, "hopping along the step's foot": {"prefactor": "2.2e12, 2.2e12, 2.2e12, 2.2e12 (from vibrations of 2.0, 2.0 and 2.9 THz at the site, and 1.7 and 3.2 THz across the saddle)", "r²SCAN+rVV10": "2.9e3, 1.8e5, 1.9e7, 2.5e8", "PBEsol": "1.1e3, 8.1e4, 1.1e7, 1.7e8", "RPBE": "1.6e4, 6.9e5, 5.0e7, 5.4e8", "fastest_over_slowest": "15, 8.5, 4.6, 3.3"}, "descending by a hop": {"prefactor": "1.6e12, 1.6e12, 1.6e12, 1.6e12 (from vibrations of 1.8, 2.3 and 3.5 THz at the site, and 2.6 and 3.3 THz across the saddle)", "r²SCAN+rVV10": "1.9e4, 7.6e5, 4.9e7, 5.0e8", "PBEsol": "1.2e4, 5.2e5, 3.8e7, 4.1e8", "RPBE": "1.3e5, 3.4e6, 1.4e8, 1.1e9", "fastest_over_slowest": "10, 6.5, 3.8, 2.8"}, "descending by exchange": {"prefactor": "1.7e12, 1.7e12, 1.7e12, 1.7e12 (assumed to be that for hopping on the terrace, so these rates may be tenfold off or more)", "note": "The barrier is under 3 kT from 25 °C in r²SCAN+rVV10 and RPBE, and from 100 °C in PBEsol. The motion is then no longer by separate hops, and the rate is only a scale.", "r²SCAN+rVV10": "1.2e11, 2.1e11, 3.8e11, 5.3e11", "PBEsol": "4.9e10, 9.9e10, 2.2e11, 3.5e11", "RPBE": "2.2e11, 3.3e11, 5.3e11, 6.8e11", "fastest_over_slowest": "4.6, 3.4, 2.4, 2"}}, "sites_and_saddles_in_r²SCAN+rVV10": {"terrace site": {"nearest_neighbours_A": "2 Au at 2.72, 1 Au at 2.74", "distance_beyond_the_edge's_row_A": -4.01, "height_over_the_edge's_row_A": 2.2, "most_displaced_atom_of_the_slab": "Au, by 0.28 Å", "adatom's_Bader_charge_e": 0.58, "adatom's_Hirshfeld_moment_muB": 0.0, "change_in_the_work_function_eV": -0.35, "atoms_around_the_adatom_A": "Bi 0.00 0.00 0.00; Au 1.61 0.36 -2.17; Au -1.61 0.36 -2.17; Au 0.00 -2.24 -1.57; Au 0.00 2.66 -2.57; Au 2.91 -2.08 -1.66; Au -2.92 -2.08 -1.66"}, "saddle on the terrace": {"energy_over_the_terrace_site_eV": 0.147, "nearest_neighbours_A": "1 Au at 2.69, 1 Au at 2.71, 1 Au at 2.83", "distance_beyond_the_edge's_row_A": -3.31, "height_over_the_edge's_row_A": 2.24, "most_displaced_atom_of_the_slab": "Au, by 0.34 Å", "adatom's_Bader_charge_e": 0.58, "adatom's_Hirshfeld_moment_muB": 0.0, "change_in_the_work_function_eV": -0.36, "adatom's_rough_share_of_the_motion_along_the_path": 0.66, "atoms_around_the_adatom_A": "Bi 0.00 0.00 0.00; Au 1.19 -1.59 -1.82; Au -0.55 1.14 -2.39; Au -1.93 -1.28 -1.62; Au 2.40 0.96 -2.24; Au -0.49 -3.77 -1.52"}, "site at the brink": {"energy_over_the_terrace_site_eV": -0.212, "nearest_neighbours_A": "1 Au at 2.68, 1 Au at 2.74, 1 Au at 2.75", "distance_beyond_the_edge's_row_A": -1.08, "height_over_the_edge's_row_A": 2.05, "most_displaced_atom_of_the_slab": "Au, by 0.59 Å", "adatom's_Bader_charge_e": 0.56, "adatom's_Hirshfeld_moment_muB": 0.0, "change_in_the_work_function_eV": -0.32, "atoms_around_the_adatom_A": "Bi 0.00 0.00 0.00; Au 0.00 -2.05 -1.72; Au 1.55 0.96 -2.05; Au -1.55 0.96 -2.05; Au 2.88 -1.50 -1.76; Au -2.89 -1.50 -1.76; Au 0.00 3.25 -2.61"}, "saddle of the descent by a hop": {"energy_over_the_terrace_site_eV": 0.257, "nearest_neighbours_A": "2 Au at 2.64", "distance_beyond_the_edge's_row_A": 1.14, "height_over_the_edge's_row_A": 1.84, "most_displaced_atom_of_the_slab": "Au, by 0.27 Å", "adatom's_Bader_charge_e": 0.49, "adatom's_Hirshfeld_moment_muB": 0.5, "cell's_moment_muB": 0.45, "change_in_the_work_function_eV": -0.3, "adatom's_rough_share_of_the_motion_along_the_path": 0.93, "atoms_around_the_adatom_A": "Bi 0.00 0.00 0.00; Au -1.67 0.61 -1.95; Au 1.67 0.61 -1.95; Au 0.00 3.01 -2.34; Au 1.45 -1.73 -3.67; Au -1.45 -1.73 -3.67"}, "saddle of the descent by exchange": {"energy_over_the_terrace_site_eV": -0.144, "nearest_neighbours_A": "1 Au at 2.67, 1 Au at 2.74, 1 Au at 2.94, 1 Au at 2.96", "distance_beyond_the_edge's_row_A": -0.6, "height_over_the_edge's_row_A": 1.79, "most_displaced_atom_of_the_slab": "Au, by 1.18 Å, with its neighbours 1 Bi at 2.67, 1 Au at 2.67, 1 Au at 2.71, 1 Au at 2.81 Å", "adatom's_Bader_charge_e": 0.58, "adatom's_Hirshfeld_moment_muB": 0.0, "change_in_the_work_function_eV": -0.29, "adatom's_rough_share_of_the_motion_along_the_path": 0.26, "atoms_around_the_adatom_A": "Bi 0.00 0.00 0.00; Au 1.08 -1.94 -1.47; Au -1.05 1.57 -1.98; Au -2.34 -0.90 -1.54; Au 1.88 1.36 -1.83; Au 3.59 -0.92 -1.55; Au -0.89 -1.01 -3.92"}, "site at the step's foot": {"nearest_neighbours_A": "4 Au at 2.84, 1 Au at 3.07", "distance_beyond_the_edge's_row_A": 2.48, "height_over_the_edge's_row_A": 0.17, "most_displaced_atom_of_the_slab": "Au, by 0.16 Å", "adatom's_Bader_charge_e": 0.6, "adatom's_Hirshfeld_moment_muB": 0.0, "change_in_the_work_function_eV": -0.21, "atoms_around_the_adatom_A": "Bi 0.00 0.00 0.00; Au -1.51 2.34 -0.56; Au 1.51 2.34 -0.56; Au 1.54 -0.10 -2.39; Au -1.54 -0.10 -2.39; Au 0.00 -2.48 -1.81; Au 0.00 2.37 -3.01"}, "saddle along the step's foot": {"energy_over_the_terrace_site_eV": -0.319, "nearest_neighbours_A": "1 Au at 2.72, 1 Au at 2.89, 1 Au at 2.90, 1 Au at 2.93", "distance_beyond_the_edge's_row_A": 3.22, "height_over_the_edge's_row_A": 0.04, "most_displaced_atom_of_the_slab": "Au, by 0.36 Å", "adatom's_Bader_charge_e": 0.59, "adatom's_Hirshfeld_moment_muB": 0.0, "change_in_the_work_function_eV": -0.24, "adatom's_rough_share_of_the_motion_along_the_path": 0.75, "atoms_around_the_adatom_A": "Bi 0.00 0.00 0.00; Au -0.02 0.67 -2.64; Au 1.48 -1.76 -1.76; Au -1.51 -1.75 -1.75; Au -0.02 2.87 -0.58; Au 2.92 0.62 -2.28; Au -2.96 0.62 -2.28; Au 2.88 2.99 -0.64"}}, "clean_surface": {"work_function_eV": {"r²SCAN+rVV10": 5.18, "PBEsol": 5.22, "RPBE": 4.96}}, "free_atom": {"moment_muB": {"r²SCAN+rVV10": 3.0, "PBEsol": 3.0, "RPBE": 3.0}}, "run_times": ["r²SCAN+rVV10 relaxation of a bulk metal in the DFT code (1 atoms): 8 s on 8 vCPUs (AMD EPYC).", "r²SCAN+rVV10 relaxation of a clean slab (80 atoms): 955 s on 16 vCPUs (Intel Xeon).", "search for sites and paths on the learned potential PET-MAD-S v1.6.0 (81 atoms): 492 s on 8 vCPUs (Intel Xeon).", "r²SCAN+rVV10 single points that steer the search in the DFT code, 5 runs (81 atoms): 12 to 19 s each on one H100.", "search for sites and paths on the learned potential PET-MAD-S v1.6.0, corrected to the DFT points so far, 7 runs (81 atoms): 220 to 843 s each on 8 vCPUs (AMD EPYC, Intel Xeon).", "r²SCAN+rVV10 points that settle a minimum, and its search for lower states, in the DFT code, 3 runs (81 atoms): 43 to 48 s each on one H100.", "r²SCAN+rVV10 points that settle a saddle, and its search for lower states, in the DFT code, 5 runs (81 atoms): 46 to 94 s each on one H100.", "r²SCAN+rVV10 single point of a clean slab, with the search for lower states, in the DFT code (80 atoms): 1,278 s on 16 vCPUs (Intel Xeon).", "r²SCAN+rVV10 states of a free atom in the DFT code (1 atoms): 44 s on 8 vCPUs (AMD EPYC).", "r²SCAN+rVV10 single points for the adatom's vibrations in the DFT code, 6 runs (81 atoms): 24 to 46 s each on one H100.", "PBEsol relaxation of a bulk metal in the DFT code (1 atoms): 7 s on 8 vCPUs (AMD EPYC).", "PBEsol relaxation of a clean slab, 2 runs (80 atoms): 139 to 552 s each on 16 vCPUs (Intel Xeon).", "PBEsol single point of a clean slab, with the search for lower states, in the DFT code (80 atoms): 407 s on 16 vCPUs (AMD EPYC).", "PBEsol states of a free atom in the DFT code (1 atoms): 13 s on 8 vCPUs (AMD EPYC).", "PBEsol points that settle a minimum, and its search for lower states, in the DFT code, 3 runs (81 atoms): 36 to 46 s each on one H100.", "PBEsol points that settle a saddle, and its search for lower states, in the DFT code, 4 runs (81 atoms): 42 to 54 s each on one H100.", "RPBE relaxation of a bulk metal in the DFT code (1 atoms): 7 s on 8 vCPUs (AMD EPYC).", "RPBE relaxation of a clean slab, 2 runs (80 atoms): 68 to 495 s each on 16 vCPUs (AMD EPYC, Intel Xeon).", "RPBE single point of a clean slab, with the search for lower states, in the DFT code (80 atoms): 672 s on 16 vCPUs (Intel Xeon).", "RPBE states of a free atom in the DFT code (1 atoms): 14 s on 8 vCPUs (AMD EPYC).", "RPBE points that settle a minimum, and its search for lower states, in the DFT code, 6 runs (81 atoms): 34 to 91 s each on one H100.", "RPBE points that settle a saddle, and its search for lower states, in the DFT code, 6 runs (81 atoms): 38 to 60 s each on one H100.", "RPBE single points that steer the search in the DFT code, 5 runs (81 atoms): 14 to 22 s each on one H100."]}